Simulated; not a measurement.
{"formula": "Cs2CuCl4", "space_group": "Pnma", "property": "the elastic constants, and the bulk, shear and Young's moduli", "method": {"name": "small strains, starting from the crystal as relaxed in LDA", "program": "our DFT code", "run_in": "LDA", "as_run": ["Our DFT code strained the relaxed crystal, in LDA."], "in_general": "The cell is strained slightly along each independent direction, its atoms are relaxed, and the elastic constants are read from the stresses, in the ground state's own method and magnetic order. The moduli are Hill's means for a dense polycrystal at 0 K. They say how a perfect crystal gives at first, and nothing of when it yields or breaks. Our DFT code, VASP or ABINIT gives the forces and stresses, and our own scripts fit the constants to them. Outside our DFT code they also relax the atoms, and they correct VASP's stress for its cutoff."}, "notes": ["Our DFT code strained the relaxed crystal, in LDA."], "caution": "Some of these results are doubtful; see the notes after them.", "structure": {"cell": {"a": 9.414, "b": 7.258, "c": 11.852}, "sites": [["Cs", "4c", 0.0106, 0.25, 0.1685], ["Cs", "4c", 0.1321, 0.25, 0.6064], ["Cu", "4c", 0.2311, 0.25, 0.9188], ["Cl", "4c", 0.002, 0.25, 0.8764], ["Cl", "4c", 0.352, 0.25, 0.078], ["Cl", "8d", 0.2063, 0.0218, 0.3578]], "relaxed_in": "LDA", "starting_structure": "a measured one from the Crystallography Open Database"}, "values": {"bulk_modulus_in_GPa": 19, "shear_modulus_in_GPa": 5, "Young's_modulus_in_GPa": 15}, "notes_on_the_results": {"notes": ["Elastic constants in GPa (atoms relaxed under strains of about 1%, x along a and y in the plane of a and b, averaged over magnetic domains): C₁₁ = 31.8, C₁₂ = 9.4, C₁₃ = 16.2, C₂₂ = 34.7, C₂₃ = 12.1, C₃₃ = 33.4, C₄₄ = 2.0, C₅₅ = 6.3, C₆₆ = 3.8.", "A polycrystal, by Hill's mean: bulk modulus 19.4 GPa, shear modulus 5.5 GPa, Young's modulus 15.1 GPa, Poisson's ratio 0.37. The crystal is so anisotropic that the mean is only a rough guide, since Reuss's and Voigt's bounds put the shear modulus between 4.4 and 6.6 GPa."]}, "run_times": {"this_calculation": ["Our DFT code, LDA relaxation in a fixed cell for the elastic constants, 5 runs (56 atoms, 80 k-points, spin-polarised): from 21 min to 43 min (both of those: 6 steps) on 16 vCPUs, summing to 2.4 h.", "Our DFT code, LDA relaxation in a fixed cell for the elastic constants, 4 runs (56 atoms, 80 k-points, spin-polarised): from 13 min (5 steps) to 62 min (6 steps) on 32 vCPUs, summing to 1.7 h.", "Our DFT code, LDA single point for the elastic constants (56 atoms, 80 k-points, spin-polarised): 5.3 min on 16 vCPUs (AMD EPYC).", "Together these used 96 vCPU-hours."]}}